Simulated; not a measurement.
{"formula": "Mg2Au6ZnAl", "space_group": "P-1", "property": "orbital make-up of the electronic states", "method": {"name": "r²SCAN, with Löwdin's projections of the states", "program": "our DFT code", "known_error": "In our tests on 61 crystals, our DFT code and VASP agreed within 0.05 eV on a centre and 1 point on a share nine times in ten, but another choice of orbitals often changes a share by 10 to 60% of itself, and typically moves a centre by 0.1 eV, or by 0.3 for an early metal's d and 0.7 for a metal's p."}, "notes": ["Our DFT code projects the states on free atoms' orbitals, made orthogonal by Löwdin's method, and our own script averages over energy, so counts and shares are approximate.", "A shell's centre is the mean energy of the middle 80% of its filled states, over all its element's atoms, and its marks are the means around their 10% and 90% points. Its count includes its share of the bonds, so a formally empty shell has one too.", "In our tests against measurement (in arXiv:1505.05245 and arXiv:2007.11150), r²SCAN put the d states of Zn and Cd 1.6 to 3.2 eV too high.", "Energies are from the Fermi level, and states are counted down to −12 eV, or −17 for Zn 3d and Al 3p. A shell may have gaps between its marks, so its centre is a mean and needn't be a level. Weight in a distant band can pull a mark far out, and the centre too.", "Densities of states are of both spins, and are converged to about 5%, except beside narrow peaks and in dips. Those at the Fermi level are averaged over about 0.1 eV, so beside a steep edge they take in its tail.", "These states are calculated without spin–orbit coupling, which would split Au 5d."], "caution": "Some of these results are doubtful; see the notes after them.", "structure": {"cell": {"a": 4.823, "b": 5.132, "c": 7.346, "alpha": 72.26, "beta": 78.14, "gamma": 84.34}, "sites": [["Mg", "2i", 0.0535, 0.3882, 0.2134], ["Au", "2i", 0.0532, 0.7902, 0.3874], ["Au", "2i", 0.4398, 0.8867, 0.7037], ["Au", "2i", 0.4385, 0.3064, 0.8964], ["Zn", "1a", 0, 0, 0], ["Al", "1h", 0.5, 0.5, 0.5]], "relaxed_in": "r²SCAN", "starting_structure": "a calculated one from the Alexandria database"}, "values": {"filled_shells": {"Au 5d": {"electrons_per_atom": 9.7, "centre_eV": -5.01, "lower_mark_eV": -6.6, "upper_mark_eV": -3.3}, "Zn 3d": {"electrons_per_atom": 10.0, "centre_eV": -7.75, "lower_mark_eV": -8.0, "upper_mark_eV": -6.8}, "Al 3p": {"electrons_per_atom": 2.7, "centre_eV": -4.34, "lower_mark_eV": -7.7, "upper_mark_eV": -0.8}}, "states_at_the_fermi_level_per_eV_per_atom": 0.26, "mean_states_per_eV_per_atom_in_ranges_from_the_fermi_level": {"−1.5 to 0 eV": 0.28, "−0.3 to 0 eV": 0.27, "0 to 0.3 eV": 0.26, "0 to 1.5 eV": 0.25}, "shares_at_the_fermi_level_percent": {"Au 5d": 14, "Al 3p": 12, "the rest": 74}, "states_at_the_fermi_level_per_eV_per_atom_of_its_element": {"Au 5d": 0.06, "Zn 3d": 0.004, "Al 3p": 0.32}}, "ground_state": {"method": "r²SCAN", "program": "our DFT code", "energy_above_hull_meV_per_atom": 64, "magnetic_order": "none"}, "notes_on_the_results": {"notes": ["Within 1.5 eV of the Fermi level the density of states, per eV and atom and averaged over about 0.1 eV, is highest (0.30) at −1.05 eV. Within 1.5 eV of the Fermi level it is lowest (0.23) at +1.45 eV.", "The rest of the states lies in shells that aren't named, such as most elements' outer s, or in no orbital, as between the atoms. At the Fermi level it is so large that the named shells are a poor description. Most metals' empty p shells aren't projected on, so their neighbours' counts and shares take in part of that weight."]}, "run_times": {"this_property": ["Our DFT code, r²SCAN single point with density of states (10 atoms, 280 k-points, 1,960-point k-mesh for the density of states): 64 s on 16 vCPUs (AMD EPYC)."]}}